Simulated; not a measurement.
{"formula": "LaPS4", "space_group": "P2_1/m", "property": "Bader charges", "method": {"name": "r²SCAN+rVV10, with Bader's analysis of the density", "program": "our DFT code", "known_error": "In our tests on over 100 crystals, our DFT code's and VASP's mean charges of an element differed by 0.01 e in the median, and by about 0.3 e at most, in perchlorates, where our DFT code's match a calculation with all the electrons."}, "notes": ["A Bader charge is not an oxidation state: in a salt it's usually smaller, and in an alloy it also counts how the atoms share the space.", "Our own script averages the atoms' charges, and gives any maximum of the density on a bond between two like atoms of a non-metal or metalloid to those atoms.", "The remaining notes are on the crystal's structure and ground state.", "The gap in r²SCAN+rVV10 is typically 20 to 30% too narrow, by our tests."], "caution": "The crystal's structure or ground state is in some doubt; see the notes after the results.", "values": {"mean_charges_e": {"La": 1.96, "P": 1.65, "S": -0.9}, "mean_basin_volumes_Å3": {"La": 21.2, "P": 9.8, "S": 29.8}}, "structure": {"cell": {"a": 6.738, "b": 6.466, "c": 6.928, "beta": 94.48}, "sites": [["La", "2e", 0.2197, 0.25, 0.4258], ["P", "2e", 0.7098, 0.25, 0.2837], ["S", "2e", 0.4617, 0.25, 0.1063], ["S", "2e", 0.6485, 0.25, 0.5735], ["S", "4f", 0.1118, -0.0003, 0.7601]], "relaxed_in": "r²SCAN+rVV10", "starting_structure": "a calculated one from the Open Quantum Materials Database"}, "ground_state": {"method": "r²SCAN+rVV10", "program": "our DFT code", "energy_above_hull_meV_per_atom": 48, "magnetic_order": "none"}, "notes_on_the_results": {"notes": ["The remaining notes are on the crystal's structure and ground state.", "The crystal lies 48 meV per atom above another structure of this formula, one from the Materials Project in space group I4_1/acd."]}, "run_times": {"this_property": ["Our DFT code, r²SCAN+rVV10 single point with Bader charges (12 atoms, 128 k-points): 10 s on 16 vCPUs (AMD EPYC)."]}}